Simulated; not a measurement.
{"formula": "Ba2PrRuO6", "space_group": "Fm-3m", "property": "phonon spectrum", "method": {"name": "harmonic phonons by finite displacements in r²SCAN", "program": "Our DFT code for the forces and phonopy 4.13 for the interpolation, with our own scripts for the force constants and sums", "known_error": "In our tests of r²SCAN, 11 of 136 crystals with a measured structure had an imaginary mode, and in 7 crystals whose lowest mode was at 20i to 73i cm⁻¹, VASP's lay within 9 cm⁻¹ of it."}, "notes": ["The force constants are from frozen waves at 4 distinct wavevectors, on a superlattice that is at least 12 Å across.", "Its magnetic state has less symmetry than its space group, as has any distortion that comes with it, which can split modes, and where it makes two kinds of one named point, the softer is listed.", "The LO–TO splitting is from Born charges and ε∞ found by perturbation theory in our DFT code with PBEsol+U, on the crystal as relaxed in PBEsol+U, with a U of 3.5 eV on Ru, so the longitudinal modes and the highest frequency are less sure than the rest.", "The zone's boundary is listed only where a wave doubles the cell.", "The dispersion's lines are in the reciprocal axes of the conventional cell, and run from Γ up to the wave that doubles the primitive cell. A point with * is interpolated, which is least sure for the lowest branches, and can make a real mode imaginary. At ζ = 0 the longitudinal modes have their shift for that direction. The moments make some equivalent directions unlike. Each line is only one of those, and its indices don't say which.", "A negative frequency is an imaginary one.", "Our tests of these vibrations against measurement had no crystal with a partly filled 4f shell in the core.", "The remaining notes are on the crystal's structure and ground state.", "Pr is calculated as trivalent, with its 4f electrons held in the core, so their moment and levels are left out. Its PAW file is pslibrary's, regenerated with an added f projector that was set by agreement with VASP.", "Pr's filled 4f level can really lie above the anions' bands, and narrow the gap greatly.", "r²SCAN can choose the wrong magnetic order, or give one to a crystal that really has none."], "caution": "Some of these results are doubtful; see the notes after them.", "values": {"has_imaginary_modes": true, "most_imaginary_frequency_cm-1": -92, "most_imaginary_at": "Γ", "highest_frequency_cm-1": 775, "optical_frequencies_at_gamma_cm-1": [-92, -91, -91, 82, 83, 83, 83, 84, 84, 187, 187, 190, 221, 221, 227, 340, 340, 342, 345, 347, 347, 534, 534, 536, 572, 578, 775], "frequencies_at_zone_boundary_cm-1": {"X": [-58, 49, 49, 62, 63, 63, 105, 105, 119, 119, 161, 161, 185, 185, 194, 236, 236, 255, 308, 308, 359, 359, 382, 410, 528, 528, 539, 577, 696, 748], "L": [57, 62, 62, 73, 73, 75, 76, 86, 88, 132, 133, 172, 173, 180, 190, 202, 260, 263, 324, 326, 345, 345, 373, 399, 556, 561, 572, 574, 741, 748]}, "dispersion_cm-1": {"(ζ, 0, 0)": {"ζ = 0": [-92, -91, -91, 0, 0, 0, 82, 83, 83, 84, 84, 112, 187, 190, 220, 221, 227, 242, 340, 342, 345, 347, 347, 372, 534, 536, 572, 578, 688, 775], "ζ = 1/2*": [-76, 38, 39, 72, 73, 74, 75, 77, 96, 98, 98, 148, 191, 192, 193, 232, 235, 236, 320, 321, 357, 360, 366, 389, 538, 539, 557, 586, 706, 767], "ζ = 1": [-56, 47, 49, 62, 63, 63, 105, 106, 120, 120, 158, 161, 186, 187, 194, 239, 243, 249, 305, 308, 357, 361, 384, 408, 529, 530, 538, 584, 698, 752]}, "(ζ, ζ, 0)": {"ζ = 0": [-92, -91, -91, 0, 0, 0, 82, 83, 83, 84, 84, 112, 187, 190, 220, 221, 227, 242, 340, 342, 345, 347, 347, 372, 534, 536, 572, 578, 688, 775], "ζ = 1/2*": [46, 63, 69, 69, 75, 76, 79, 88, 94, 110, 129, 160, 168, 188, 198, 222, 244, 262, 325, 332, 334, 341, 391, 392, 545, 550, 566, 576, 724, 754], "ζ = 1": [-58, 49, 49, 62, 63, 63, 105, 105, 119, 119, 161, 161, 185, 185, 194, 236, 236, 255, 308, 308, 359, 359, 382, 410, 528, 528, 539, 577, 696, 748]}, "(ζ, ζ, ζ)": {"ζ = 0": [-92, -91, -91, 0, 0, 0, 82, 83, 83, 84, 84, 112, 187, 189, 221, 221, 227, 242, 340, 341, 345, 347, 347, 373, 534, 536, 572, 578, 689, 775], "ζ = 1/4*": [-55, -26, -22, 49, 49, 69, 79, 79, 86, 102, 102, 122, 184, 186, 214, 228, 239, 243, 331, 331, 348, 349, 360, 387, 541, 544, 575, 581, 705, 771], "ζ = 1/2": [57, 62, 62, 73, 73, 75, 76, 86, 88, 132, 133, 172, 173, 180, 190, 202, 260, 263, 324, 326, 345, 345, 373, 399, 556, 561, 572, 574, 741, 748]}}, "density_of_states": {"bin_width_cm-1": 40, "percent_of_modes": [1, 18, 11, 7, 9, 5, 6, 3, 11, 6, 1, 0, 0, 8, 5, 0, 0, 2, 4, 1], "percent_imaginary": 1.9}, "mean_frequency_cm-1": null, "zero_point_energy_meV_per_atom": null, "vibrational_entropy_J_per_K_mol_atoms": null, "isochoric_heat_capacity_J_per_K_mol_atoms": null}, "structure": {"cell": {"a": 8.554}, "sites": [["Ba", "8c", 0.25, 0.25, 0.25], ["Pr", "4a", 0, 0, 0], ["Ru", "4b", 0.5, 0.5, 0.5], ["O", "24e", 0.2719, 0, 0]], "relaxed_in": "r²SCAN", "starting_structure": "a calculated one from the Materials Project"}, "ground_state": {"method": "r²SCAN", "program": "our DFT code", "energy_above_hull_meV_per_atom": 0, "magnetic_order_without_4f_moments": "antiferromagnetic"}, "notes_on_the_results": {"notes": ["There are imaginary modes at 3 of the 4 wavevectors that were calculated. The lowest calculated mode is 92i cm⁻¹ at Γ. It has 100% of its kinetic energy on O. O moves furthest. So the crystal would distort at 0 K, unless zero-point motion prevents it. Heat can make such a structure stable, which harmonic phonons can't show.", "The optical frequencies at Γ are without the shift of the longitudinal modes, which takes none above the highest.", "The sums over the modes don't count as values, since they need every mode to be real. With every imaginary mode, which is 1.9% of all, taken as a real one of the same size, the sums over the zone give a mean frequency of 271 cm⁻¹, a zero-point energy of 50.5 meV per atom, and at 298 K an entropy of 28.6 and a heat capacity of 20.8 J/(K·mol of atoms). The lowest gap in the spectrum runs from 266 to 305 cm⁻¹.", "The forces are those of its calculated antiferromagnetic order at 0 K.", "The remaining notes are on the crystal's structure and ground state.", "Without a U, the gap in r²SCAN of a compound with moments on an open d shell can be several times too narrow.", "The ground state leaves out spin–orbit coupling, which is strong on Ru, and can change or remove the moments, and with them the order and any gap."]}, "run_times": {"this_property": ["Our DFT code, r²SCAN single point (20 atoms, 108 k-points, spin-polarised): 36 s on 4 vCPUs (AMD EPYC).", "Our DFT code, r²SCAN single point, 29 runs (spin-polarised): from 16 s (20 atoms, 108 k-points) to 66 s (40 atoms, 54 k-points) on 16 vCPUs, summing to 18 min.", "Our DFT code, PBEsol+U single point, 2 runs (20 atoms, spin-polarised): 14 s (36 k-points) and 18 s (108 k-points) on 4 vCPUs (AMD EPYC).", "Our DFT code, PBEsol+U relaxation (20 atoms, 36 k-points, spin-polarised, 5 steps): 46 s on 4 vCPUs (AMD EPYC).", "Our DFT code, PBEsol+U single point with band energies, 3 runs (20 atoms, 108 k-points, spin-polarised): from 15 s (bands at 32 k-points) to 24 s (bands at 65 k-points) on 16 vCPUs (AMD EPYC), summing to 54 s.", "Our DFT code, PBEsol+U DFPT permittivity and Born charges with their ground state (20 atoms, 72 k-points, 144-point k-mesh for the field's response in a reduced basis, spin-polarised): 5.3 min on 16 vCPUs (AMD EPYC).", "phonopy, phonon spectrum and thermal properties from given force constants (10 atoms): 3 s on 4 vCPUs (AMD EPYC).", "phonopy, phonon density of states from given force constants (10 atoms): 2 s on 4 vCPUs (AMD EPYC).", "phonopy, phonon dispersion from given force constants (10 atoms): 2 s on 4 vCPUs (AMD EPYC).", "Together these used 6.6 vCPU-hours."]}}